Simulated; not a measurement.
{"formula": "ZrO2", "space_group": "P2_1/c", "property": "effective masses", "method": {"name": "r²SCAN without spin–orbit coupling or phonons, as the bare bands' conductivity masses, averaged over each edge's carriers at 300 K", "program": "The DFT code and BoltzTraP2 26.3.1", "known_error": "In our tests against HSE06 with spin–orbit coupling, r²SCAN's mean masses were 8% off for the electrons of 12 semiconductors and 13% off for the holes of nine, which were mostly too light."}, "notes": ["A carrier's mass is the harmonic mean over directions.", "The distance to the next band is the least at one k-point, among the states within 0.1 eV of the edge.", "Coordinates of k are in the reciprocal axes of the conventional cell.", "The remaining notes are on the crystal's structure and ground state.", "The gap in r²SCAN is typically 20 to 30% too narrow, by our tests."], "caution": "The crystal's structure or ground state is in some doubt; see the notes after the results.", "values": {"electron_mass_mₑ": 1.8, "electron_masses_by_direction_mₑ": {"at 6° from the normal to the bc plane": 1.1, "along b": 1.5, "at 6° from c": 7.3}, "electron_density_of_states_mass_mₑ": 2.9, "effective_density_of_conduction_states_at_300_K_per_cm3": 1.2e+20, "conduction_bottom_at": "zone-boundary point k = (0.5, 0, 0)", "distance_to_the_next_conduction_band_eV": 0.26, "hole_mass_mₑ": 2.5, "hole_masses_by_direction_mₑ": {"along b": 1.5, "at 2° from c": 2.2, "at 2° from the normal to the bc plane": 19}, "hole_density_of_states_mass_mₑ": 4.0, "effective_density_of_valence_states_at_300_K_per_cm3": 2e+20, "valence_top_at": "Γ", "distance_to_the_next_valence_band_eV": 0.13}, "structure": {"cell": {"a": 5.154, "b": 5.226, "c": 5.331, "beta": 99.41}, "sites": [["Zr", "4e", 0.2239, 0.0421, 0.2903], ["O", "4e", 0.0503, 0.7573, 0.0222], ["O", "4e", 0.4311, 0.1671, 0.6554]], "relaxed_in": "r²SCAN", "starting_structure": "a calculated one from the Open Quantum Materials Database"}, "ground_state": {"method": "r²SCAN", "program": "dft", "energy_above_hull_meV_per_atom": 0, "magnetic_order": "none"}, "notes_on_the_results": {"notes": ["The remaining notes are on the crystal's structure and ground state.", "The crystal's relaxation moved far from the starting structure."]}, "run_times": {"this_property": ["r²SCAN single point with band energies, 2 runs (12 atoms, 72 k-points): 6 s (bands at 1 k-point) and 12 s (bands at 111 k-points) on 4 vCPUs (AMD EPYC).", "r²SCAN single point with band energies, 4 runs (12 atoms, 72 k-points): from 6 s (bands at 290 k-points) to 8 s (bands at 320 k-points) on 16 vCPUs (AMD EPYC), summing to 28 s.", "BoltzTraP2, band interpolation and Boltzmann transport (12 atoms, 4 bands, 623 irreducible k-points): 9 s on 4 vCPUs (Intel Xeon).", "Together these used 9.3 vCPU-minutes."]}}